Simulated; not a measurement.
{"formula": "Ga8Ge", "space_group": "Fmmm", "property": "surface energy and work function", "of": {"face": "(0 1 1)", "termination": "3 Ga, with Ga2Ge at 1.79 Å beneath it as cut"}, "method": {"name": "r²SCAN on a slab", "program": "dft"}, "notes": ["The cut breaks 33.1 Ga–Ga (2.67 to 2.89 Å) bonds per nm², for the two new faces together.", "The slab is bare and stoichiometric. A learned potential (PET-OMat) chose its cut and starting positions, from which r²SCAN relaxed it, with its middle held."], "caution": "Some of these results are doubtful; see the notes after them.", "structure": {"cell": {"a": 2.788, "b": 15.005, "c": 15.614}, "sites": [["Ga", "8h", 0, 0.3342, 0], ["Ga", "8i", 0, 0, 0.1691], ["Ga", "16m", 0, 0.1666, 0.3289], ["Ge", "4a", 0, 0, 0]], "relaxed_in": "r²SCAN", "starting_structure": "a calculated one from the Alexandria database", "slab": {"atoms": 27, "thickness_A": 16.2, "surface_cell": {"a": 2.79, "b": 10.83, "gamma": 90.0}}}, "values": {"surface_energy_J_per_m2": null, "work_function_eV": null}, "ground_state": {"method": "r²SCAN", "program": "dft", "energy_above_hull_meV_per_atom": 136, "magnetic_order": "none"}, "notes_on_the_results": {"notes": ["More than 3.5 Å below the face, neighbouring atoms move 1.4 Å against each other as the slab relaxes, so it may no longer be a piece of this crystal. So its figures are unreliable, and none is given as a value.", "The remaining notes are on the crystal's structure and ground state.", "The crystal's relaxation began in space group C2/m with 9 atoms in the primitive cell, and ended within 0.03 Å of the higher symmetry of space group Fmmm."], "on_the_method": {"known_error": "None applies, since it gives no value."}}, "run_times": {"this_property": ["The learned potential PET-OMat, first guess at the structure, which DFT may not use (9 atoms): 7 s on 4 vCPUs (Intel Xeon).", "The learned potential PET-OMat, screening and relaxations of candidate slabs, 3 runs (at most 112 atoms): from 84 s (1 face) to 18 min (14 faces) on 16 vCPUs, summing to 21 min.", "r²SCAN relaxation in a fixed cell (18 atoms, 65 k-points, cell with vacuum, 4 steps): 69 s on 4 vCPUs (Intel Xeon 6975P-C).", "r²SCAN relaxation in a fixed cell, 5 runs (cell with vacuum): from 80 s (18 atoms, 65 k-points, 11 steps) to 5.2 min (27 atoms, 52 k-points, 15 steps) on 16 vCPUs, summing to 16 min.", "r²SCAN single point, 3 runs: from 68 s (18 atoms, 140 k-points, cell with vacuum) to 1.8 min (9 atoms, 1,440 k-points) on 4 vCPUs, summing to 4.7 min.", "r²SCAN single point, 7 runs: from 21 s (9 atoms, 1,200 k-points) to 1.7 min (36 atoms, 80 k-points, cell with vacuum) on 16 vCPUs (AMD EPYC), summing to 7.6 min.", "Together these used 12 vCPU-hours.", "These runs were for 6 cuts of its faces together."]}}